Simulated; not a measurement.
{"formula": "CaFeTaO5", "space_group": "C2/c", "property": "dielectric response", "method": {"name": "r²SCAN+U (U = 2.5 eV on Fe) finite displacements for the vibrations and the Born charges, by forces and Berry phases, and HSE06 perturbation theory for the electronic permittivity, at 0 K, in its magnetic order", "program": "dft", "known_error": "In our tests of this method on magnetic insulators in which HSE06 gave a value, most of them with a U, the electronic permittivity was typically 5% from the measured one (12 crystals, whose mean errors reached 10%), and the static one typically 7% (15, many measured at room temperature, whose mean errors reached 21%)."}, "notes": ["Perturbation theory here doesn't take r²SCAN with spin, so the electronic permittivity is HSE06's, on the same structure.", "The indices and the reflectance, at normal incidence, hold well below the gap and above the vibrations, and the polarisability is by Clausius and Mossotti's relation. A single permittivity is a mean over directions, and the single index and the reflectance follow from the mean electronic permittivity. The principal indices are listed lowest first, and the birefringence is their spread.", "Tensors have x along a and y in the plane of a and b, and a Born tensor is that of the atom at its site's listed position, with a row for each direction of the field. An element's sites are numbered in the structure's order.", "The listed frequencies are harmonic, at Γ and transverse, with each degenerate set given once. Stability away from Γ wasn't calculated.", "The values leave out spin–orbit coupling.", "The remaining notes are on the crystal's structure and ground state.", "In our tests on oxides, the gap in r²SCAN with a U missed measured ones by 0.5 eV on average, and was about as often too wide as too narrow.", "r²SCAN+U can choose the wrong magnetic order, or give one to a crystal that really has none."], "values": {"static_permittivity": 31.9, "electronic_permittivity": 4.12, "ionic_permittivity": 27.8, "refractive_index": 2.03, "principal_refractive_indices": [1.983, 2.052, 2.057], "birefringence": 0.073, "reflectance_below_the_gap": 0.116, "electronic_polarisability_Å3_per_formula_unit": 12.9, "static_permittivity_tensor": [[27.3, 0, -16.3], [0, 16.9, 0], [-16.3, 0, 51.6]], "electronic_permittivity_tensor": [[4.02, 0, 0.13], [0, 4.23, 0], [0.13, 0, 4.12]], "born_charges_e": [{"site": "Ca", "mean": 2.49, "tensor": [[2.56, 0, 0.2], [0, 2.7, 0], [0.18, 0, 2.22]]}, {"site": "Fe", "mean": 3.15, "tensor": [[2.79, 0, 0.61], [0, 3.66, 0], [-0.22, 0, 3.01]]}, {"site": "Ta", "mean": 7.36, "tensor": [[7.32, 0.36, -0.74], [0.88, 6.76, -0.09], [0.59, 0.36, 7.99]]}, {"site": "O1", "mean": -3.01, "tensor": [[-2.03, 0, 1.65], [0, -2.0, 0], [1.64, 0, -5.0]]}, {"site": "O2", "mean": -2.42, "tensor": [[-1.84, 0.34, 0.26], [0.13, -3.34, -0.99], [0.11, -1.04, -2.08]]}, {"site": "O3", "mean": -2.57, "tensor": [[-3.48, -0.92, -1.12], [-1.18, -2.22, -0.62], [-1.2, -0.56, -2.02]]}], "infrared_active_frequencies_cm-1": [72, 74, 93, 103, 160, 180, 190, 200, 225, 225, 240, 241, 277, 332, 363, 370, 399, 417, 440, 528, 581, 601, 668, 777], "permittivity_that_each_adds": [0.48, 9.26, 0.01, 5.39, 0.87, 1.23, 0.18, 0.76, 1.09, 0.04, 1.19, 1.59, 1.11, 0.99, 0.52, 0.26, 0.12, 0.22, 0.04, 1.08, 0.53, 0.64, 0.22, 0.0], "other_optical_frequencies_cm-1": [42, 102, 119, 131, 190, 205, 211, 228, 317, 321, 350, 406, 426, 434, 494, 506, 633, 657, 672, 843, 900], "highest_polar_longitudinal_frequency_cm-1": 825}, "structure": {"cell": {"a": 6.805, "b": 9.145, "c": 7.462, "beta": 114.26}, "sites": [["Ca", "4e", 0, 0.328, 0.25], ["Fe", "4e", 0, 0.6836, 0.25], ["Ta", "4a", 0, 0, 0], ["O", "4e", 0, 0.0694, 0.25], ["O", "8f", 0.1046, 0.2008, 0.6013], ["O", "8f", 0.1944, 0.4492, 0.9184]], "relaxed_in": "r²SCAN+U (U = 2.5 eV on Fe)", "starting_structure": "a calculated one from the Open Quantum Materials Database"}, "ground_state": {"method": "r²SCAN+U", "program": "dft", "energy_above_hull_meV_per_atom": 47, "magnetic_order": "antiferromagnetic"}, "notes_on_the_results": {"notes": ["Of the 27.8 that the ions add to the mean permittivity, 9.26 comes from the vibration at 74 cm⁻¹ (kinetic energy 43% Ta, 36% Ca and 14% O) and 5.39 from that at 103 cm⁻¹ (46% O, 29% Ta and 19% Fe). The lowest vibration that adds 0.1 or more is at 72 cm⁻¹ (46% Ca, 37% Ta and 12% O), and adds 0.48. The polar vibrations' mean frequency, weighted by what each adds and taken over inverse squares, is 105 cm⁻¹.", "The lowest optical vibration's kinetic energy is 50% O and 45% Ca, and the highest one's 97% O.", "The structure's symmetry forbids piezoelectricity.", "For comparison, the crystal was relaxed again and calculated wholly in PBEsol, with a U of 3.5 eV on Fe. Its volume there is 0.7% smaller. Its gap on the k-mesh is then 2.53 eV. That gives a mean electronic permittivity of 5.05 and a static one of 34.3, with the lowest vibration at 35 cm⁻¹. That relaxation, and any run in PBEsol with phonons or Berry phases, count in this record's times, but not in its values."]}, "run_times": {"this_property": ["r²SCAN+U finite-difference Γ-point phonons with their ground state (32 atoms, 24 k-points, spin-polarised): 9.6 min on 16 vCPUs (AMD EPYC).", "r²SCAN+U single point with Berry-phase polarisation, 25 runs (32 atoms, 36 k-points, spin-polarised): 13 to 41 s each on 16 vCPUs, summing to 12 min.", "HSE06 single point (32 atoms, 8 k-points, spin-polarised): 54 s on 16 vCPUs (AMD EPYC).", "HSE06 DFPT permittivity and Born charges with their ground state (32 atoms, 8 k-points, further k-points of its own for the field's response, spin-polarised): 8.1 min on 32 vCPUs (AMD EPYC).", "PBEsol+U single point (32 atoms, 24 k-points, spin-polarised): 30 s on 4 vCPUs (AMD EPYC).", "PBEsol+U single point (32 atoms, 90 k-points, spin-polarised): 24 s on 16 vCPUs (AMD EPYC).", "PBEsol+U relaxation (32 atoms, 24 k-points, spin-polarised, 6 steps): 19 s on 16 vCPUs (AMD EPYC).", "PBEsol+U single point with band energies, 2 runs (32 atoms, 90 k-points, spin-polarised): 33 s (bands at 26 k-points) and 54 s (bands at 72 k-points) on 16 vCPUs (AMD EPYC).", "PBEsol+U DFPT Γ-point phonons, permittivity and Born charges with their ground state (32 atoms, 40 k-points, further k-points of its own for the field's response, spin-polarised): 6.1 min on 16 vCPUs (AMD EPYC).", "Together these used 13 vCPU-hours."]}}